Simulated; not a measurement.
{"formula": "Li3AsSe4", "space_group": "Pmn2_1", "property": "orbital make-up of the electronic states", "method": {"name": "r²SCAN, with Löwdin's projections of the states", "program": "our DFT code", "known_error": "In our tests on 61 crystals, our DFT code and VASP agreed within 0.05 eV on a centre and 1 point on a share nine times in ten, but another choice of orbitals often changes a share by 10 to 60% of itself, and typically moves a centre by 0.1 eV, or by 0.3 for an early metal's d and 0.7 for a metal's p."}, "notes": ["Our DFT code projects the states on free atoms' orbitals, made orthogonal by Löwdin's method, and our own script averages over energy, so counts and shares are approximate.", "A shell's centre is the mean energy of the middle 80% of its filled states, over all its element's atoms, and its marks are the means around their 10% and 90% points. Its count includes its share of the bonds, so a formally empty shell has one too.", "Energies are from the valence-band top, and states are counted down to −17 eV. A shell may have gaps between its marks, so its centre is a mean and needn't be a level. Weight in a distant band can pull a mark far out, and the centre too.", "The shares of the highest filled and the lowest empty state are means over any states that are degenerate with them. Those within 0.3 eV can differ, since a flatter band nearby can outweigh that state.", "The rest of the states lies in shells that aren't named, such as most elements' outer s, or in no orbital, as between the atoms. Most metals' empty p shells aren't projected on, so their neighbours' counts and shares take in part of that weight.", "These states are calculated without spin–orbit coupling, which would split Se 4p.", "The remaining notes are on the crystal's structure and ground state.", "The gap in r²SCAN is typically 20 to 30% too narrow, by our tests."], "structure": {"cell": {"a": 8.272, "b": 7.016, "c": 6.637}, "sites": [["Li", "2a", 0, 0.1472, 0], ["Li", "4b", 0.2421, 0.3153, 0.4859], ["As", "2a", 0, 0.8196, 0.4875], ["Se", "2a", 0, 0.1306, 0.6078], ["Se", "2a", 0, 0.8072, 0.1361], ["Se", "4b", 0.2307, 0.6634, 0.6027]], "relaxed_in": "r²SCAN", "starting_structure": "a calculated one from the Alexandria database"}, "values": {"filled_shells": {"As 4s": {"electrons_per_atom": 1.5, "centre_eV": -12.06, "lower_mark_eV": -14.5, "upper_mark_eV": -8.7}, "As 4p": {"electrons_per_atom": 2.8, "centre_eV": null, "lower_mark_eV": null, "upper_mark_eV": -3.6}, "Se 4p": {"electrons_per_atom": 4.8, "centre_eV": -1.48, "lower_mark_eV": -4.2, "upper_mark_eV": -0.3}}, "shares_within_0.3_eV_of_the_valence_band_top_percent": {"Se 4p": 98, "the rest": 2}, "shares_within_0.3_eV_of_the_conduction_band_bottom_percent": {"Se 4p": 68, "As 4s": 23, "As 4p": 1, "the rest": 8}, "shares_of_the_highest_filled_state_percent": {"Se 4p": 99, "the rest": 1}, "shares_of_the_lowest_empty_state_percent": {"Se 4p": 66, "As 4s": 23, "As 4p": 1, "the rest": 10}}, "ground_state": {"method": "r²SCAN", "program": "our DFT code", "energy_above_hull_meV_per_atom": 15, "magnetic_order": "none"}, "notes_on_the_results": {"notes": ["Part of As 4p lies far down, among the s bands, which pull its lower mark down to −12.1 eV, and can pull its centre too, which comes out at −5.41 eV, so neither is given as a value."]}, "run_times": {"this_property": ["Our DFT code, r²SCAN single point with density of states (16 atoms, 48 k-points, 504-point k-mesh for the density of states): 67 s on 16 vCPUs (Intel Xeon)."]}}